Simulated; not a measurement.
{"formula": "Sc3RhAl3Si2", "space_group": "P-62m", "property": "plasma frequency and Fermi velocity", "method": {"name": "r²SCAN", "program": "The DFT code and BoltzTraP2 26.3.1", "known_error": "In our tests on 28 metals, its plasma frequencies missed the measured ones by 13% in the median and were mostly too high, most of all in the magnets Fe and FeSn, at 1.7 and 2.6 times the measured."}, "notes": ["BoltzTraP2 interpolated the bands from 126 irreducible k-points. The sums over the Fermi surface are at 300 K, without spin–orbit coupling. The plasma frequency is Drude's, unscreened. All electrons are taken to have one mean free path λ, which isn't calculated. Correlations that make electrons heavier are left out."], "structure": {"cell": {"a": 6.592, "c": 4.057}, "sites": [["Sc", "3f", 0.4189, 0, 0], ["Rh", "1a", 0, 0, 0], ["Al", "3g", 0.7602, 0, 0.5], ["Si", "2d", "1/3", "2/3", 0.5]], "relaxed_in": "r²SCAN", "starting_structure": "a calculated one from the Open Quantum Materials Database"}, "values": {"plasma_frequency_eV": 2.77, "rms_fermi_velocity_1e5_m_per_s": 4.08, "resistivity_times_mean_free_path_1e-16_ohm_m2": 27.6, "lowest_plasma_frequency_eV": 2.76, "highest_plasma_frequency_eV": 2.8, "resistivity_times_mean_free_path_along_best_axis_1e-16_ohm_m2": 23.9, "resistivity_times_mean_free_path_along_worst_axis_1e-16_ohm_m2": 29.9}, "ground_state": {"method": "r²SCAN", "program": "dft", "energy_above_hull_meV_per_atom": 0, "magnetic_order": "none"}, "notes_on_the_results": {"notes": ["The plasma frequency is 2.76 eV in the ab plane and 2.80 along c, with a root mean square of 2.77. On their own k-mesh, these sums have 0.30 states per eV and atom at the Fermi level.", "The resistivity times λ is 29.9 × 10⁻¹⁶ Ω m² in the ab plane and 23.9 along c, with a harmonic mean of 27.6."]}, "run_times": {"this_property": ["r²SCAN single point with band energies, 2 runs (9 atoms, 360 k-points): 16 s (bands at 56 k-points) and 34 s (bands at 126 k-points) on 4 vCPUs (AMD EPYC).", "r²SCAN single point with band energies (9 atoms, 360 k-points, bands at 320 k-points): 17 s on 16 vCPUs (AMD EPYC).", "BoltzTraP2, band interpolation and Boltzmann transport, 2 runs (9 atoms, 6 bands): 4 s (56 irreducible k-points) and 4 s (126 irreducible k-points) on 4 vCPUs (AMD EPYC).", "Together these used 8.4 vCPU-minutes."]}}